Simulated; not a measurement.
{"formula": "Sc3Ni2In", "space_group": "P4/mmm", "property": "orbital make-up of the electronic states", "method": {"name": "r²SCAN, with Löwdin's projections of the states", "program": "our DFT code", "known_error": "In our tests on 61 crystals, our DFT code and VASP agreed within 0.05 eV on a centre and 1 point on a share nine times in ten, but another choice of orbitals often changes a share by 10 to 60% of itself, and typically moves a centre by 0.1 eV, or by 0.3 for an early metal's d and 0.7 for a metal's p."}, "notes": ["Our DFT code projects the states on free atoms' orbitals, made orthogonal by Löwdin's method, and our own script averages over energy, so counts and shares are approximate.", "A shell's centre is the mean energy of the middle 80% of its filled states, over all its element's atoms, and its marks are the means around their 10% and 90% points. Its count includes its share of the bonds, so a formally empty shell has one too.", "Energies are from the Fermi level, and states are counted down to −12 eV, or −17 for Sc 3d, In 5s and In 5p. A shell may have gaps between its marks, so its centre is a mean and needn't be a level. Weight in a distant band can pull a mark far out, and the centre too.", "Densities of states are of both spins, and are converged to about 5%, except beside narrow peaks and in dips. Those at the Fermi level are averaged over about 0.1 eV, so beside a steep edge they take in its tail.", "The rest of the states lies in shells that aren't named, such as most elements' outer s, or in no orbital, as between the atoms. Most metals' empty p shells aren't projected on, so their neighbours' counts and shares take in part of that weight.", "The d shell of Sc is wide enough to take in part of the neighbours' states, so its weight in the filled states and at the Fermi level can be too high.", "These states are calculated without spin–orbit coupling, which would split In 5p."], "structure": {"cell": {"a": 3.189, "c": 10.525}, "sites": [["Sc", "1a", 0, 0, 0], ["Sc", "2g", 0, 0, 0.2935], ["Ni", "2h", 0.5, 0.5, 0.1507], ["In", "1d", 0.5, 0.5, 0.5]], "relaxed_in": "r²SCAN", "starting_structure": "a calculated one from the Alexandria database"}, "values": {"filled_shells": {"Sc 3d": {"electrons_per_atom": 1.9, "centre_eV": -2.06, "lower_mark_eV": -3.9, "upper_mark_eV": -0.4}, "Ni 3d": {"electrons_per_atom": 8.9, "centre_eV": -2.1, "lower_mark_eV": -2.8, "upper_mark_eV": -1.2}, "In 5s": {"electrons_per_atom": 1.2, "centre_eV": -5.92, "lower_mark_eV": -8.2, "upper_mark_eV": -2.6}, "In 5p": {"electrons_per_atom": 2.5, "centre_eV": -2.62, "lower_mark_eV": -6.3, "upper_mark_eV": -0.6}}, "states_at_the_fermi_level_per_eV_per_atom": 0.61, "mean_states_per_eV_per_atom_in_ranges_from_the_fermi_level": {"−1.5 to 0 eV": 0.64, "−0.3 to 0 eV": 0.6, "0 to 0.3 eV": 0.61, "0 to 1.5 eV": 0.94}, "shares_at_the_fermi_level_percent": {"Sc 3d": 49, "Ni 3d": 25, "In 5p": 9, "In 5s": 1, "the rest": 17}, "states_at_the_fermi_level_per_eV_per_atom_of_its_element": {"Sc 3d": 0.59, "Ni 3d": 0.46, "In 5s": 0.031, "In 5p": 0.32}}, "ground_state": {"method": "r²SCAN", "program": "our DFT code", "energy_above_hull_meV_per_atom": 22, "magnetic_order": "none"}, "notes_on_the_results": {"notes": ["Within 1.5 eV of the Fermi level the density of states, per eV and atom and averaged over about 0.1 eV, is highest (1.34) at +1.15 eV. Within 1.5 eV of the Fermi level it is lowest (0.48) at −0.95 eV."]}, "run_times": {"this_property": ["Our DFT code, r²SCAN single point with density of states (6 atoms, 484 k-points, 3,087-point k-mesh for the density of states): 35 s on 4 vCPUs (AMD EPYC)."]}}